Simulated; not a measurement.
{"formula": "MgCd2ZnSe4", "space_group": "I-4", "property": "large polarons", "method": {"name": "r²SCAN+rVV10, by Fröhlich's model and Feynman's solution of it, from the band masses, the Born charges and the vibrations at Γ, with the response to a field in r²SCAN", "program": "dft", "known_error": "In our tests on six simple semiconductors and halides, the electrons' coupling lay within 20% of the value that follows from measurements in five (listed by Devreese, arXiv:cond-mat/0004497) and was half of it in CuCl (whose measured phonon we took from memory), and holes, edges of d or f bands and compounds of Pb, Bi or Po weren't tested."}, "notes": ["Spin–orbit coupling is left out. Where the edge is made of the p, d or f levels of Se, it can change a mass severalfold, and the other values change with the mass.", "Masses are in electron masses, at the polar phonons' energy from each band edge, and α is the Fröhlich coupling. The model leaves out short-range forces, which can trap a carrier whatever its α.", "The remaining notes are on the crystal's structure and ground state.", "The gap in r²SCAN+rVV10 is typically 20 to 30% too narrow, by our tests."], "structure": {"cell": {"a": 5.947, "c": 11.84}, "sites": [["Mg", "2a", 0, 0, 0], ["Cd", "2b", 0, 0, 0.5], ["Cd", "2c", 0, 0.5, 0.25], ["Zn", "2d", 0, 0.5, 0.75], ["Se", "8g", 0.2298, 0.258, 0.8716]], "relaxed_in": "r²SCAN+rVV10", "starting_structure": "a calculated one from the Open Quantum Materials Database"}, "values": {"electron_frohlich_coupling": 0.495, "electron_polaron_binding_meV": 14, "electron_polaron_mass_m_e": 0.15, "hole_frohlich_coupling": 1.17, "hole_polaron_binding_meV": 34, "hole_polaron_mass_m_e": 1.0, "mean_longitudinal_polar_phonon_meV": 28}, "ground_state": {"method": "r²SCAN+rVV10", "program": "dft", "energy_above_hull_meV_per_atom": 12, "magnetic_order": "none"}, "notes_on_the_results": {"notes": ["ε∞ is 5.78 and ε₀ is 8.82, and 1/ε∞ − 1/ε₀, as a mean over directions, is 0.0597. The longitudinal polar modes that screen most lie between 22 and 38 meV.", "Electrons, at Γ: the conductivity mass is 0.14, and α uses ⟨√m⟩² = 0.14. Summed over the polar modes, α is 0.50, and with a mean phonon of 28 meV the length √(ħ/2mω) is 30.9 Å. The polaron is bound by 14.2 meV, and its mass is 0.15.", "Holes, at Γ: the conductivity mass is 0.82, and α uses ⟨√m⟩² = 0.78, over 3 bands. Summed over the polar modes, α is 1.17, and with a mean phonon of 28 meV the length √(ħ/2mω) is 13.1 Å. The polaron is bound by 33.8 meV, and its mass is 1.0. By direction and band, the masses run from about 0.13 to 1.8 or more, so one mass stands for them only roughly."]}, "run_times": {"this_property": ["r²SCAN+rVV10 finite-difference Γ-point phonons with their ground state (8 atoms, 75 k-points): 3.9 min on 16 vCPUs (AMD EPYC).", "r²SCAN DFPT permittivity and Born charges with their ground state, 2 runs (8 atoms): 3.5 min (75 k-points, 192-point k-mesh for the field's response in a reduced basis) and 6.9 min (245 k-points, 864-point k-mesh for the field's response in a reduced basis) on 16 vCPUs (AMD EPYC).", "r²SCAN+rVV10 single point with band energies (8 atoms, 4×4×4 k-mesh, bands at 49 k-points): 37 s on 4 vCPUs (Intel Xeon).", "Together these used 3.9 vCPU-hours."]}}